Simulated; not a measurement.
{"formula": "PaOsPO", "space_group": "P4/nmm", "property": "Bader charges", "method": {"name": "r²SCAN, with Bader's analysis of the density", "program": "our DFT code", "known_error": "In our tests on over 100 crystals, our DFT code's and VASP's mean charges of an element differed by 0.01 e in the median, and by about 0.3 e at most, in perchlorates, where our DFT code's match a calculation with all the electrons."}, "notes": ["A Bader charge is not an oxidation state: in a salt it's usually smaller, and in an alloy it also counts how the atoms share the space.", "Our own script averages the atoms' charges, and gives any maximum of the density on a bond between two like atoms of a non-metal or metalloid to those atoms.", "The values leave out spin–orbit coupling.", "The remaining notes are on the crystal's structure and ground state.", "Few compounds of Pa have been made, so a missing competing phase is likelier than usual."], "caution": "The crystal's structure or ground state is in some doubt; see the notes after the results.", "structure": {"origin_choice": 2, "cell": {"a": 3.966, "c": 7.681}, "sites": [["Pa", "2c", 0.25, 0.25, 0.3301], ["Os", "2a", 0.75, 0.25, 0], ["P", "2c", 0.25, 0.25, 0.8384], ["O", "2b", 0.75, 0.25, 0.5]], "relaxed_in": "r²SCAN", "starting_structure": "a calculated one from the Alexandria database"}, "values": {"mean_charges_e": {"Pa": 2.32, "Os": -0.44, "P": -0.56, "O": -1.32}, "mean_basin_volumes_Å3": {"Pa": 17.4, "Os": 16.3, "P": 15.5, "O": 11.1}}, "ground_state": {"method": "r²SCAN", "program": "our DFT code", "energy_above_hull_meV_per_atom": 0, "magnetic_order": "none"}, "notes_on_the_results": {"notes": ["The remaining notes are on the crystal's structure and ground state.", "In r²SCAN, a gap as narrow as this crystal's is often half the real one, or less.", "Spin–orbit coupling takes the ground state's density of states at the Fermi level from 0.00 to 0.08 per eV per atom."]}, "run_times": {"this_property": ["Our DFT code, r²SCAN single point with Bader charges (8 atoms, 810 k-points): 79 s on 4 vCPUs (Intel Xeon)."]}}